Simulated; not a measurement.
{"formula": "BiSc6Se5", "space_group": "C2/m", "property": "plasma frequency and Fermi velocity", "method": {"name": "r²SCAN", "program": "The DFT code and BoltzTraP2 26.3.1", "known_error": "In our tests on 28 metals, its plasma frequencies missed the measured ones by 13% in the median and were mostly too high, most of all in the magnets Fe and FeSn, at 1.7 and 2.6 times the measured."}, "notes": ["BoltzTraP2 interpolated the bands from 4906 irreducible k-points. The sums over the Fermi surface are at 300 K, without spin–orbit coupling. The plasma frequency is Drude's, unscreened. All electrons are taken to have one mean free path λ, which isn't calculated. Correlations that make electrons heavier are left out."], "values": {"plasma_frequency_eV": 3.36, "rms_fermi_velocity_1e5_m_per_s": 4.15, "resistivity_times_mean_free_path_1e-16_ohm_m2": 19.2, "lowest_plasma_frequency_eV": 2.77, "highest_plasma_frequency_eV": 3.65, "resistivity_times_mean_free_path_along_best_axis_1e-16_ohm_m2": 16.9, "resistivity_times_mean_free_path_along_worst_axis_1e-16_ohm_m2": 25.4}, "structure": {"cell": {"a": 6.793, "b": 11.778, "c": 6.828, "beta": 109.52}, "sites": [["Bi", "2a", 0, 0, 0], ["Sc", "4i", 0.2628, 0, 0.7393], ["Sc", "8j", 0.2362, 0.3267, 0.735], ["Se", "2d", 0, 0.5, 0.5], ["Se", "4g", 0, 0.3319, 0], ["Se", "4h", 0, 0.161, 0.5]], "relaxed_in": "r²SCAN", "starting_structure": "a calculated one from the Alexandria database"}, "ground_state": {"method": "r²SCAN", "program": "dft", "energy_above_hull_meV_per_atom": 54, "magnetic_order": "none"}, "notes_on_the_results": {"notes": ["The plasma frequency is 3.65 eV along b, 3.58 at 16° from the normal to the bc plane and 2.77 at 16° from c, with a root mean square of 3.36. On their own k-mesh, these sums have 0.54 states per eV and atom at the Fermi level.", "The resistivity times λ is 16.9 × 10⁻¹⁶ Ω m² along b, 17.3 at 14° from the normal to the bc plane and 25.4 at 14° from c, with a harmonic mean of 19.2."]}, "run_times": {"this_property": ["r²SCAN single point with band energies, 11 runs (12 atoms, 192 k-points): from 13 s (bands at 94 k-points) to 85 s (bands at 1,686 k-points) on 16 vCPUs (AMD EPYC), summing to 8.4 min.", "BoltzTraP2, band interpolation and Boltzmann transport, 4 runs (12 atoms, 7 bands): from 3 s (94 irreducible k-points) to 12 s (1,686 irreducible k-points) on 4 vCPUs (Intel Xeon), summing to 23 s.", "BoltzTraP2, band interpolation and Boltzmann transport (12 atoms, 7 bands, 4,906 irreducible k-points): 53 s on 32 vCPUs (Intel Xeon).", "Together these used 2.8 vCPU-hours."]}}